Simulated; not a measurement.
{"material": "amorphous Al₆₈Ti₂₂Si₁₀ oxide", "family": "silicate glasses and oxynitrides", "design": {"base": "Al", "second": "Ti", "second_percent": 22, "third": "Si", "third_percent": 10, "fourth": null, "fourth_percent": 0, "nitrogen": 0}, "nominal_atomic_percent": {"Al": 25.56, "O": 62.41, "Si": 3.76, "Ti": 8.27}, "method": "One cell of this glass, which learned potentials quenched from the melt and DFT then relaxed. One cell's values scatter about the glass's. Springs kept the hot anions from pairing. So fast a quench leaves more disorder than a real glass has, and the composition may really crystallise or unmix. VASP then calculated the cells in r²SCAN+rVV10 at one k-point, without spin. A cell counts as relaxed if no force is over 0.15 eV/Å. A learned potential proposes how the ions follow a strain or a field, and directions in which it slides are pinned. That can leave one cell's modulus a fifth too high. The moduli are Voigt's averages, an upper bound. Neighbours are counted within 1.32 times the cation's usual distance to its three nearest anions, and their means are over the cations. The mean bond length averages each kind of bond's median. The formation energy is from the elements' crystals and molecules, whose runs had their own cutoff and k-meshes, with no correction. The electrons' responses are plain r²SCAN's. The spectrum is of independent electrons on a finer mesh, with the empty bands raised by HSE06's shift. Tauc's line is fitted where α is 30,000 to 200,000 per cm, and no gap is given where it ends well below the cells' lowest transitions. The index is at 633 nm, from ε∞ in a finite field, with that spectrum's dispersion.", "check_against_measurements": {"summary": "Against measurements on dense films and bulk glasses of oxides and oxynitrides, this method's mean error, and its root-mean-square error in a change, were: density 1% low and 5% (45 cases); Young's modulus 18% low and 21% (29 cases); index 1% high and 3% (34 cases); dielectric constant κ 3% low and 37% (76 cases); Tauc gap 13% low and 23% (31 cases, and 1 with no value). Over amorphous materials of all sorts, they were 1% high and 2% for 50 bond lengths, and 1% high and 13% for 53 coordination numbers. No formation energy or thermal conductivity was compared.", "properties": {"density": {"bar": "met", "least_change_taken_as_resolved": "12%"}, "Young's modulus": {"bar": "missed, with an error in a change of 21% (23% among films), against a bar of 11% and 64% for predicting no change", "least_change_taken_as_resolved": "26%"}, "refractive index": {"bar": "missed, with an error in a change of 4.1% among films, against a bar of 3.5% and 19% for predicting no change", "least_change_taken_as_resolved": "7%"}, "dielectric constant κ": {"bar": "missed, with an error in a change of 37% (45% among films), against a bar of 15% and 90% for predicting no change", "least_change_taken_as_resolved": "57%"}, "Tauc gap": {"bar": "missed, with an error in a change of 23%, against a bar of 9% and 39% for predicting no change", "least_change_taken_as_resolved": "26%"}, "mean bond length": {"bar": "missed, with an error in a change of 2.7% among films, against a bar of 2% and 22% for predicting no change", "least_change_taken_as_resolved": "4%"}, "mean coordination number": {"bar": "missed, with an error in a change of 13% (15% among films), against a bar of 10% and 69% for predicting no change", "least_change_taken_as_resolved": "17%"}}}, "atoms_in_the_cell": {"Al": 26, "O": 65, "Si": 4, "Ti": 9}, "density_g_per_cm3": 3.349, "youngs_modulus_gpa": 138.073, "mean_coordination": 4.846, "mean_bond_length_angstrom": 1.832, "formation_energy_ev_per_atom": -3.189, "bulk_modulus_gpa": 119.889, "shear_modulus_gpa": 52.778, "failures": [], "structure_from_the_learned_potential": {"cubic_cell_side_angstrom": 10.428, "positions_angstrom": {"Al": [[1.786, 4.421, 10.277], [1.737, 9.75, 3.135], [7.429, 9.922, 0.717], [0.756, 2.068, 3.958], [9.941, 9.894, 9.555], [7.7, 0.936, 5.19], [5.461, 0.34, 2.802], [7.24, 0.505, 7.997], [8.671, 2.135, 9.868], [8.327, 1.783, 2.745], [4.736, 0.449, 10.011], [2.785, 1.964, 1.656], [7.199, 4.173, 6.477], [4.04, 1.972, 4.579], [2.472, 9.185, 0.061], [4.825, 0.124, 6.766], [1.589, 1.38, 9.613], [9.362, 5.049, 8.798], [4.581, 3.823, 0.196], [8.97, 2.419, 7.001], [1.994, 8.924, 6.192], [7.504, 6.634, 4.114], [9.694, 9.604, 6.206], [1.889, 1.219, 6.615], [5.843, 7.509, 1.804], [8.728, 7.414, 0.907]], "O": [[2.261, 1.989, 5.023], [2.344, 7.377, 7.03], [10.196, 1.329, 9.544], [9.584, 8.916, 8.013], [3.103, 4.635, 6.935], [5.522, 0.248, 8.48], [9.737, 8.734, 0.431], [2.311, 7.277, 10.304], [2.652, 8.916, 4.481], [2.322, 8.799, 1.788], [9.395, 6.48, 7.204], [1.322, 9.969, 9.426], [6.272, 6.118, 2.896], [4.645, 6.534, 7.868], [8.382, 10.335, 2.179], [1.557, 1.068, 2.673], [0.821, 5.308, 5.934], [0.128, 9.304, 3.306], [3.626, 3.65, 1.674], [0.172, 8.038, 5.69], [8.378, 7.829, 2.898], [3.034, 10.3, 6.951], [8.865, 3.939, 10.076], [2.231, 2.264, 8.095], [6.926, 5.711, 5.683], [5.0, 6.635, 0.525], [1.688, 2.736, 0.35], [6.005, 4.199, 1.178], [3.443, 4.79, 9.656], [8.073, 10.383, 9.583], [7.191, 7.874, 7.75], [4.657, 3.664, 4.186], [0.72, 4.681, 8.784], [6.477, 7.943, 4.838], [8.799, 6.64, 9.519], [0.302, 2.57, 6.56], [3.073, 0.688, 0.291], [5.228, 8.9, 2.759], [4.696, 0.118, 4.675], [7.977, 2.145, 1.036], [1.088, 5.338, 1.171], [4.278, 6.591, 5.354], [8.86, 0.631, 6.83], [8.531, 3.688, 2.854], [6.55, 0.319, 6.361], [8.876, 5.755, 1.535], [9.188, 5.971, 4.52], [0.759, 3.734, 3.39], [0.859, 6.636, 3.213], [8.51, 9.666, 4.814], [5.854, 0.292, 0.981], [3.525, 6.154, 2.697], [8.766, 4.192, 7.395], [4.086, 1.441, 2.793], [7.101, 8.176, 0.745], [4.126, 8.972, 9.824], [4.447, 2.014, 6.435], [0.829, 10.323, 6.121], [5.804, 4.067, 7.56], [4.855, 8.745, 6.444], [4.713, 2.427, 9.574], [7.762, 2.158, 8.392], [6.824, 1.237, 3.596], [9.515, 1.519, 4.037], [7.737, 2.698, 5.707]], "Si": [[3.461, 6.275, 6.709], [8.697, 7.574, 8.178], [9.0, 9.282, 3.291], [10.162, 6.489, 5.73]], "Ti": [[2.072, 6.828, 1.894], [4.008, 7.108, 9.606], [10.297, 5.134, 2.825], [4.749, 4.755, 2.833], [4.325, 3.196, 7.825], [7.862, 4.158, 1.271], [4.572, 8.671, 4.586], [5.99, 7.225, 6.482], [1.274, 4.025, 7.112]]}}, "structure_relaxed_by_dft": {"cubic_cell_side_angstrom": 10.425, "positions_angstrom": {"Al": [[1.775, 4.428, 10.261], [1.749, 9.747, 3.139], [7.415, 9.913, 0.716], [0.745, 2.069, 3.95], [9.941, 9.896, 9.554], [7.705, 0.931, 5.188], [5.449, 0.323, 2.808], [7.235, 0.496, 7.992], [8.655, 2.124, 9.866], [8.305, 1.782, 2.747], [4.731, 0.469, 10.01], [2.786, 1.968, 1.656], [7.186, 4.168, 6.476], [4.038, 1.966, 4.574], [2.47, 9.194, 0.058], [4.829, 0.116, 6.758], [1.585, 1.386, 9.609], [9.363, 5.047, 8.798], [4.584, 3.849, 0.189], [8.96, 2.421, 7.009], [1.985, 8.912, 6.187], [7.501, 6.627, 4.111], [9.695, 9.605, 6.206], [1.899, 1.21, 6.61], [5.833, 7.5, 1.796], [8.731, 7.408, 0.914]], "O": [[2.255, 2.002, 5.025], [2.352, 7.369, 7.038], [10.188, 1.336, 9.539], [9.597, 8.917, 8.011], [3.107, 4.626, 6.924], [5.513, 0.264, 8.476], [9.74, 8.725, 0.424], [2.293, 7.294, 10.288], [2.652, 8.906, 4.482], [2.35, 8.811, 1.787], [9.382, 6.479, 7.202], [1.321, 9.975, 9.416], [6.266, 6.119, 2.894], [4.657, 6.521, 7.853], [8.374, 10.326, 2.173], [1.554, 1.071, 2.675], [0.828, 5.314, 5.925], [0.14, 9.294, 3.29], [3.647, 3.64, 1.679], [0.181, 8.036, 5.699], [8.378, 7.819, 2.897], [3.038, 10.282, 6.94], [8.883, 3.925, 10.076], [2.24, 2.253, 8.087], [6.924, 5.714, 5.689], [4.963, 6.647, 0.525], [1.686, 2.745, 0.351], [6.012, 4.233, 1.15], [3.427, 4.791, 9.649], [8.072, 10.381, 9.581], [7.194, 7.889, 7.775], [4.672, 3.652, 4.192], [0.722, 4.678, 8.765], [6.488, 7.941, 4.849], [8.803, 6.629, 9.526], [0.294, 2.567, 6.574], [3.068, 0.694, 0.29], [5.221, 8.881, 2.766], [4.683, 0.099, 4.679], [7.96, 2.141, 1.035], [1.098, 5.349, 1.169], [4.277, 6.6, 5.336], [8.858, 0.635, 6.83], [8.508, 3.673, 2.856], [6.554, 0.304, 6.356], [8.88, 5.752, 1.543], [9.184, 5.971, 4.516], [0.75, 3.738, 3.39], [0.869, 6.648, 3.213], [8.518, 9.654, 4.814], [5.843, 0.281, 0.985], [3.516, 6.149, 2.706], [8.752, 4.193, 7.398], [4.077, 1.431, 2.796], [7.099, 8.164, 0.747], [4.123, 8.98, 9.806], [4.442, 2.003, 6.427], [0.832, 10.328, 6.105], [5.793, 4.064, 7.563], [4.872, 8.731, 6.455], [4.7, 2.433, 9.58], [7.744, 2.156, 8.391], [6.814, 1.219, 3.601], [9.501, 1.515, 4.034], [7.727, 2.696, 5.706]], "Si": [[3.466, 6.262, 6.699], [8.705, 7.578, 8.192], [9.007, 9.275, 3.285], [10.154, 6.488, 5.731]], "Ti": [[2.079, 6.847, 1.896], [3.988, 7.13, 9.586], [10.305, 5.149, 2.811], [4.749, 4.753, 2.842], [4.322, 3.17, 7.823], [7.867, 4.152, 1.264], [4.581, 8.646, 4.597], [6.015, 7.226, 6.502], [1.271, 4.021, 7.093]]}}, "run_times": ["melt and quench on the learned potential PET-MAD-S 1.6 (with VASP's single points, to correct its pressure), 6 runs (101 to 104 atoms): 3,014 to 10,109 s each on 4 vCPUs (AMD EPYC, Intel Xeon).", "r²SCAN+rVV10 relaxation in VASP, 6 runs (101 to 104 atoms): 365 to 1,616 s each on 16 vCPUs (AMD EPYC).", "r²SCAN response to a field in VASP, 4 runs (101 atoms): 551 to 1,311 s each on 16 vCPUs (AMD EPYC, Intel Xeon).", "r²SCAN+rVV10 force constants in VASP, 4 runs (101 atoms): 453 to 681 s each on 16 vCPUs (AMD EPYC).", "r²SCAN+rVV10 elastic constants in VASP, 6 runs (101 to 104 atoms): 713 to 1,171 s each on 16 vCPUs (AMD EPYC, Intel Xeon).", "HSE06 levels in VASP, 4 runs (101 atoms): 119 to 214 s each on 16 vCPUs (AMD EPYC, Intel Xeon).", "r²SCAN optical spectrum in VASP, 4 runs (101 atoms): 401 to 751 s each on 16 vCPUs (AMD EPYC, Intel Xeon)."]}